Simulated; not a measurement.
{"formula": "SrAu3Al2", "space_group": "Cmcm", "property": "relaxed structure and formation energy", "method": {"name": "r²SCAN", "program": "our DFT code", "known_error": "On alloys and other crystals with few anions or none in our tests, it missed measured formation enthalpies by 0.05 eV per atom and volumes by 1.5% on average. Its competing phases and elements may have used any of our builds. Put on one zero, their energies agreed within 0.13 meV per atom in nine of ten, but about one magnetic run in fifty ended in another state."}, "notes": ["A learned potential took the relaxation's first steps, and DFT finished it. No distortion of lower symmetry was looked for, except any that an order of spins or orbitals brings, so the crystal may be unstable against one.", "The values with spin–orbit coupling rest on a further run, with no atom moved. All the others leave it out. In our tests on six compounds, our DFT code and VASP differed by 0.01 eV per atom on average in the coupling's effect on the formation energy.", "The hull is built from a list of measured and predicted phases of these elements, in the same method. Most of those were relaxed by a learned potential and then loosely by DFT, which in a few left the potential's cell as it was.", "In our tests the cohesive energies of 22 transition metals missed by 0.4 eV per atom on average, and a compound carries its elements' errors in proportion.", "The states at the Fermi level are averaged over about 0.1 eV.", "A label such as Au1 counts that element's sites, in the structure's order.", "The formation energy is relative to fcc Sr (ferromagnetic in r²SCAN, unlike the real metal; the moments lower that metal by about 8 meV per Sr atom), fcc Au and fcc Al."], "caution": "Some of these results are doubtful; see the notes after them.", "values": {"formation_energy_eV_per_atom": -0.697, "energy_above_hull_meV_per_atom": 0, "cohesive_energy_eV_per_atom": 3.9, "band_gap_eV": 0.0, "states_at_fermi_level_per_eV_per_atom": 0.4, "unenhanced_sommerfeld_coefficient_mJ_per_K2_per_mol_of_atoms": 0.95, "density_g_per_cm3": 9.67, "volume_Å3_per_atom": 20.96, "magnetic_order": "none", "formation_energy_with_spin_orbit_eV_per_atom": -0.722, "band_gap_with_spin_orbit_eV": 0.0, "states_at_fermi_level_with_spin_orbit_per_eV_per_atom": 0.37, "dimensions_of_bonding": 3, "is_polar": false, "nearest_neighbours_Å": {"Au–Al": 2.52, "Sr–Au": 3.3}, "neighbours": {"Sr": "11 Au at 3.30 to 3.91 Å, 8 Al (4 at 3.75 and 4 at 3.79 Å) and 2 Sr at 4.12 Å", "Au1": "4 Al at 2.64 Å, 4 Au (2 at 2.79 and 2 at 2.99 Å) and 3 Sr (1 at 3.30 and 2 at 3.49 Å)", "Au2": "4 Al (2 at 2.52 and 2 at 2.83 Å), 3 Au (1 at 2.79 and 2 at 3.10 Å) and 4 Sr (1 at 3.44, 2 at 3.45 and 1 at 3.91 Å)", "Al": "6 Au (2 at 2.52, 2 at 2.64 and 2 at 2.83 Å), 2 Al at 2.76 Å and 4 Sr (2 at 3.75 and 2 at 3.79 Å)"}, "lowest_mixture_of_other_formulas": [{"formula": "Sr2Au6Al3", "space_group": "R-3c", "share_of_atoms": 0.733, "formation_energy_eV_per_atom": -0.702, "structure_is_by_analogy": true}, {"formula": "SrAu3Al4", "space_group": "P4/mmm", "share_of_atoms": 0.267, "formation_energy_eV_per_atom": -0.62, "structure_is_from": "Alexandria"}], "energy_above_that_mixture_meV_per_atom": -17}, "structure": {"cell": {"a": 10.728, "b": 8.503, "c": 5.515}, "sites": [["Sr", "4c", 0, 0.1803, 0.25], ["Au", "4c", 0, 0.5679, 0.25], ["Au", "8g", 0.1917, 0.7896, 0.25], ["Al", "8e", 0.2968, 0, 0]], "relaxed_in": "r²SCAN", "before_relaxation": {"source": "a calculated one from the Alexandria database", "space_group": "Cmcm", "cell": {"a": 10.741, "b": 8.549, "c": 5.604}, "sites": [["Sr", "4c", 0, 0.1768, 0.25], ["Au", "4c", 0, 0.5627, 0.25], ["Au", "8g", 0.1887, 0.7912, 0.25], ["Al", "8e", 0.2953, 0, 0]]}}, "notes_on_the_results": {"notes": ["Another structure of this formula, one from the Materials Project in space group Pnma, lies 2 meV per atom below the crystal, which counts as a tie, and has nearly the same volume.", "No lower state came from starting with parallel spins."]}, "run_times": {"relaxation_and_ground_state": ["The learned potential PET-MAD, first guess at the structure, which DFT may not use (12 atoms): 12 s on 4 vCPUs (AMD EPYC).", "Our DFT code, r²SCAN single point, 4 runs (12 atoms): from 10 s (128 k-points, light settings) to 19 s (128 k-points, spin-polarised, light settings) on 4 vCPUs (AMD EPYC), summing to 59 s.", "Our DFT code, r²SCAN single point (12 atoms, 360 k-points): 11 s on 16 vCPUs (AMD EPYC).", "Our DFT code, r²SCAN relaxation (12 atoms, 180 k-points, 6 steps): 14 s on 16 vCPUs (AMD EPYC).", "Our DFT code, r²SCAN single point with band energies (12 atoms, 192 k-points, bands at 156 k-points): 24 s on 16 vCPUs (AMD EPYC).", "Our DFT code, r²SCAN single point with density of states (12 atoms, 90 k-points, 720-point k-mesh for the density of states): 14 s on 16 vCPUs (AMD EPYC).", "Our DFT code, r²SCAN+SOC single point with density of states (12 atoms, 90 k-points, 720-point k-mesh for the density of states): 33 s on 16 vCPUs (AMD EPYC).", "Together these used 30 vCPU-minutes."]}}